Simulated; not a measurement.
{"formula": "Li7Sn3", "space_group": "P2_1/m", "property": "Bader charges", "method": {"name": "r²SCAN, with Bader's analysis of the density", "program": "our DFT code", "known_error": "In our tests on over 100 crystals, our DFT code's and VASP's mean charges of an element differed by 0.01 e in the median, and by about 0.3 e at most, in perchlorates, where our DFT code's match a calculation with all the electrons."}, "notes": ["Sites are numbered by element in the order of the structure's list, and are given only where an element's atoms differ by 0.05 e or more.", "A Bader charge is not an oxidation state: in a salt it's usually smaller, and in an alloy it also counts how the atoms share the space.", "Our own script averages the atoms' charges, and gives any maximum of the density on a bond between two like atoms of a non-metal or metalloid to those atoms.", "Electrons between the atoms, as in an electride, count as an atom's unless the density has a maximum there.", "The values leave out spin–orbit coupling."], "values": {"mean_charges_e": {"Li": 0.85, "Sn": -1.99}, "charges_of_unlike_sites_e": {"Sn1": -1.54, "Sn2": -2.2, "Sn3": -2.23}, "mean_basin_volumes_Å3": {"Li": 4.0, "Sn": 51.3}}, "structure": {"cell": {"a": 8.52, "b": 4.726, "c": 9.409, "beta": 106.06}, "sites": [["Li", "2e", 0.0041, 0.25, 0.3779], ["Li", "2e", 0.1858, 0.25, 0.1648], ["Li", "2e", 0.2026, 0.25, 0.6801], ["Li", "2e", 0.4005, 0.25, 0.9852], ["Li", "2e", 0.3994, 0.25, 0.4644], ["Li", "2e", 0.6042, 0.25, 0.2756], ["Li", "2e", 0.9936, 0.25, 0.8705], ["Sn", "2e", 0.5975, 0.25, 0.7745], ["Sn", "2e", 0.8026, 0.25, 0.5681], ["Sn", "2e", 0.8036, 0.25, 0.0827]], "relaxed_in": "r²SCAN", "starting_structure": "a measured one from the Crystallography Open Database"}, "ground_state": {"method": "r²SCAN", "program": "our DFT code", "energy_above_hull_meV_per_atom": 0, "magnetic_order": "none"}, "run_times": {"this_property": ["Our DFT code, r²SCAN single point with Bader charges (20 atoms, 252 k-points): 17 s on 16 vCPUs (AMD EPYC)."]}}